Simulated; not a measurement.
{"formula": "Ce2CoRu3", "space_group": "R-3m", "property": "magnetic ground state among collinear orders", "method": {"name": "r²SCAN", "program": "dft", "known_error": "On compounds of Ce, Yb and the actinides in our tests, it told rightly whether a magnet has a net moment or is an antiferromagnet in 29 of 41, and gave moments to 30 of 43 that have no magnetic order. Its competing phases and elements may have used any of our builds. Put on one zero, their energies agreed within 0.13 meV per atom in nine of ten, but about one magnetic run in fifty ended in another state."}, "notes": ["The moments are spins alone, and a site's is that within a sphere whose radius is about 0.4 of its atom's shortest bond.", "Moments that are too large can reverse the polarisation's sign, as they do in iron.", "r²SCAN leaves the 4f electron of trivalent Ce at the Fermi level, which can make an insulator a metal. A partly filled 4f shell has several states in r²SCAN, and a calculation can end in one that is up to 0.1 eV per atom above the lowest. r²SCAN puts the magnetic metals Cr, Fe and Co too low in energy beside many of their compounds, so one that has been made can seem unstable, most of all where that element is among its competing phases.", "In our tests r²SCAN made most magnetic metals' net moments too large, a few by over half. A weak moment can be several times too large, and even a large one may not be real.", "The moment on Ce is the spin alone, without the orbital moment, which opposes the spin and is usually larger."], "caution": "Some of these results are doubtful; see the notes after them.", "structure": {"cell": {"a": 5.552, "c": 11.602}, "sites": [["Ce", "6c", 0, 0, 0.3681], ["Co", "3a", 0, 0, 0], ["Ru", "9d", 0.5, 0, 0.5]], "relaxed_in": "r²SCAN", "starting_structure": "a calculated one, made by putting other elements into a structure from the Materials Project or the Crystallography Open Database and relaxing it with the learned potential PET-OMat"}, "values": {"magnetic_order": "ferromagnetic", "kind_of_order_is_decided_in_this_method": false, "net_moment_μB_per_formula_unit": 1.77, "magnetisation_T": 0.2, "site_moments_μB": {"Ce": -0.34, "Co": 1.81, "Ru": 0.35}, "spin_polarisation_at_fermi_level_percent": -49, "list_of_orders": [{"order": "parallel spins", "energy_meV_per_magnetic_atom": 0}, {"order": "spins opposed in 1/3 of the Co–Co pairs at 5.02 Å (0.1 μB on Ce)", "energy_meV_per_magnetic_atom": 62}, {"order": "spins opposed in 1/3 of the Co–Co pairs at 5.02 Å and 2/3 of the Ce–Co pairs at 3.23 Å (0.2 μB on Ce)", "energy_meV_per_magnetic_atom": 71}, {"order": "spins opposed in all of the Co–Co pairs at 5.02 Å (0.1 μB on Ce)", "energy_meV_per_magnetic_atom": 217}]}, "ground_state": {"method": "r²SCAN", "program": "dft", "energy_above_hull_meV_per_atom": 78}, "notes_on_the_results": {"notes": ["By their coarse meshes of k-points, the list's energies can be several meV off.", "The polarisation is averaged over about 0.1 eV, and is negative since it favours the minority spin.", "The magnetic order is undecided, since the lowest states are too close to rank with confidence. One of them has opposed spins and no net moment, and the values are for another. The opposed moments on Ce are too small to count in the order's name, and over 0.5 μB they would make it ferrimagnetic.", "This is the lowest state found from 11 collinear starts. The list's distances and energies, per Co, are from rougher runs with fewer k-points, on the structure relaxed from parallel spins. With the two compared states relaxed and with the full k-points, the best other state lies 3.7 meV per Co higher. That state (spins opposed in 1/3 of the Co–Co pairs at 5.02 Å) ends in a cell of another shape, which differs from this one by a strain of up to 9%, so the difference isn't a coupling of the spins alone. The list leaves out further states, from +134 up.", "A start with parallel spins that is relaxed from the best other state's structure reaches no clearly lower form."]}}